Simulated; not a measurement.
{"formula": "Sc2ZnIn", "space_group": "Fm-3m", "property": "magnetic ground state among collinear orders", "method": {"name": "r²SCAN", "program": "dft", "known_error": "On metals with no moment on V to Ni or in an f shell in our tests, it told rightly whether a magnet has a net moment or is an antiferromagnet in 4 of 7, gave moments to 7 of 18 that have no magnetic order, and made weak magnets' moments several times too large. Its competing phases and elements may have used any of our builds. Put on one zero, their energies agreed within 0.13 meV per atom in nine of ten, but about one magnetic run in fifty ended in another state."}, "notes": ["The moments are spins alone, and a site's is that within a sphere whose radius is about 0.4 of its atom's shortest bond."], "caution": "Some of these results are doubtful; see the notes after them.", "structure": {"cell": {"a": 6.894}, "sites": [["Sc", "8c", 0.25, 0.25, 0.25], ["Zn", "4a", 0, 0, 0], ["In", "4b", 0.5, 0.5, 0.5]], "relaxed_in": "r²SCAN", "starting_structure": "a calculated one from the Materials Project"}, "values": {"magnetic_order": "ferromagnetic", "kind_of_order_is_decided_in_this_method": false, "net_moment_μB_per_formula_unit": 0.15, "magnetisation_T": 0.022, "site_moments_μB": {"Sc": 0.05}, "spin_polarisation_at_fermi_level_percent": -1, "list_of_orders": [{"order": "parallel spins", "energy_meV_per_magnetic_atom": -1.1}, {"order": "no moments", "energy_meV_per_magnetic_atom": 0}]}, "ground_state": {"method": "r²SCAN", "program": "dft", "energy_above_hull_meV_per_atom": 23}, "notes_on_the_results": {"notes": ["By their coarse meshes of k-points, the list's energies can be several meV off.", "The polarisation is averaged over about 0.1 eV, and is negative since it favours the minority spin.", "Another structure of this formula, one from Alexandria in space group P4/mmm, lies 19 meV per atom below the crystal.", "The magnetic order is undecided, since the lowest states are too close to rank with confidence. The values are for one of them. DFT often gives a metal weak moments that the real one lacks, so this one's may not be real.", "This is the lowest state found from seven collinear starts. The list's distances and energies, per Sc, are from rougher runs with fewer k-points, on the structure relaxed from parallel spins. With the two compared states relaxed and with the full k-points, the best other state lies 0.2 meV per Sc higher."]}}